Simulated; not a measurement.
{"material": "amorphous Hf₃₈Zr₂₉La₂₁Mg₁₂ oxynitride with 40% N", "nominal_atomic_percent": {"Hf": 15.33, "La": 8.47, "Mg": 4.84, "N": 23.87, "O": 35.8, "Zr": 11.7}, "how_its_cells_were_made": "The learned potential PET-MAD-S 1.6 cooled 6 melts of about 101 atoms (starting temperature 4400 to 4500 K) at 97 to 99 K/ps, with its pressure corrected to DFT's, to 45% of their starting temperature, and then to 300 K in a few ps. VASP, in r²SCAN+rVV10 without spin, then relaxed each glass's atoms and volume at 0 K. Springs kept the hot anions from pairing. So fast a quench leaves more disorder than a real glass has, and the composition may really crystallise or unmix.", "cell": "Number 4 of 6. One cell's values scatter about the glass's.", "atoms_in_the_cell": {"Hf": 15, "La": 8, "Mg": 5, "N": 24, "O": 35, "Zr": 12}, "structure": {"method": "A learned potential's quench, last relaxed in r²SCAN+rVV10 by our DFT code.", "cubic_cell_side_angstrom": 11.053, "positions_angstrom": {"Hf": [[0.37, 4.16, 7.48], [6.83, 1.11, 8.46], [9.71, 10.44, 10.69], [1.9, 7.97, 6.67], [6.56, 3.75, 10.21], [5.22, 2.44, 4.43], [3.18, 5.04, 5.18], [2.96, 5.56, 8.89], [7.81, 9.09, 7.79], [4.33, 9.21, 4.8], [4.59, 0.01, 10.44], [5.55, 8.35, 1.99], [10.33, 5.26, 4.39], [2.68, 8.0, 0.47], [9.94, 8.33, 4.89]], "La": [[10.62, 10.93, 2.99], [0.17, 0.15, 6.86], [8.68, 2.55, 5.76], [4.3, 4.89, 1.89], [7.17, 1.11, 1.34], [3.47, 0.52, 2.41], [6.76, 6.73, 5.15], [10.88, 7.42, 9.34]], "Mg": [[1.22, 2.03, 0.44], [7.43, 5.7, 2.31], [3.33, 2.9, 10.01], [8.37, 5.1, 7.9], [9.31, 4.88, 10.7]], "N": [[7.24, 3.15, 8.22], [3.34, 9.58, 6.56], [10.25, 2.14, 4.1], [5.38, 4.44, 5.06], [8.27, 0.71, 9.89], [10.34, 2.37, 7.59], [7.76, 0.01, 7.0], [0.02, 0.83, 10.09], [3.47, 9.37, 10.07], [8.92, 6.86, 3.62], [6.42, 8.37, 9.1], [1.18, 4.28, 5.52], [2.94, 1.01, 10.86], [3.17, 7.16, 5.07], [0.58, 9.17, 11.01], [3.44, 9.02, 2.74], [5.0, 0.06, 8.4], [4.56, 0.23, 4.66], [4.58, 7.23, 0.51], [0.27, 4.34, 2.78], [2.22, 6.44, 2.04], [11.02, 8.58, 2.95], [4.74, 4.55, 9.46], [8.99, 10.11, 4.56]], "O": [[6.05, 8.91, 6.33], [6.21, 9.05, 3.82], [1.86, 3.82, 8.84], [1.84, 1.11, 5.38], [5.55, 10.39, 1.12], [5.23, 2.23, 2.39], [3.55, 4.84, 7.05], [7.71, 5.52, 9.77], [9.27, 9.16, 9.18], [7.06, 1.48, 4.31], [9.53, 1.16, 1.45], [9.45, 4.77, 6.17], [7.32, 7.51, 1.05], [10.8, 3.47, 0.22], [3.47, 7.32, 8.07], [8.83, 7.83, 6.61], [0.67, 9.23, 5.53], [5.8, 1.85, 10.46], [3.26, 3.35, 3.86], [5.73, 6.55, 3.02], [0.99, 9.16, 8.18], [2.06, 0.65, 8.02], [10.09, 4.89, 8.91], [1.86, 6.48, 10.41], [4.98, 2.19, 6.56], [1.14, 6.28, 7.69], [2.52, 3.82, 0.59], [6.31, 4.89, 0.85], [8.92, 9.73, 1.36], [0.4, 6.81, 4.95], [10.23, 6.31, 0.57], [8.3, 3.25, 0.25], [6.68, 5.76, 7.19], [8.48, 4.22, 3.22], [1.37, 1.46, 2.35]], "Zr": [[7.11, 10.6, 5.04], [1.01, 5.11, 1.01], [9.55, 7.85, 1.82], [5.5, 4.16, 7.21], [3.57, 0.6, 6.67], [9.73, 2.26, 9.6], [1.81, 7.74, 3.48], [1.22, 2.67, 4.21], [6.31, 6.85, 10.44], [9.76, 3.08, 2.2], [4.63, 8.98, 8.2], [1.66, 10.51, 9.76]]}}, "density": {"method": "The volume that VASP's r²SCAN+rVV10 gave after the learned potential's quench.", "known_error": "It was 4% from the measured density (root mean square) in 45 oxide glasses and dense films.", "g_per_cm3": 7.26}, "thermal_conductivity": {"method": "Calculated by the harmonic theory of Allen and Feldman, in r²SCAN+rVV10 without spin, by our plane-wave PAW DFT code. That relaxed the cell's atoms again at its volume, to 0.003 eV/Å, and found its force constants by perturbation theory, at 500 eV and Γ. They were interpolated to 4×4×4 wavevectors, with the long-ranged forces of the Born charges. A mode's diffusivity sums its couplings to the others by the heat flux, and we gave that sum's delta function a Gaussian's standard deviation of 1.1 meV, which is four spacings of the lower half of the modes. The modes have Bose–Einstein statistics, and the structure is frozen at every temperature. Anharmonicity, the long free paths of sound waves, any electrons' heat and a film's interfaces are left out.", "known_error": "It usually reads low, and it failed its check on films. For about 55 bulk oxide glasses at room temperature, it gave a median 0.8 of the measured value, and 0.65 to 1.1 for eight in ten. About a quarter of those were measured as diffusivities, which we multiplied by our own heat capacities. For 19 oxide and nitride films the median was 0.8 too, but that range was 0.5 to 1.6, and it predicted the changes between one laboratory's films no better than assuming none. In–Zn and In–Ga–Zn oxides read 0.45 to 0.75, and no oxide of Hf or Zr could be checked. Other temperatures are nearly unchecked, and the cold values can be much lower still, as Si₃N₄'s was at 100 K.", "at_300_k_w_per_m_k": 0.761, "along_x_y_and_z_at_300_k_w_per_m_k": [0.784, 0.777, 0.724], "by_temperature_w_per_m_k": {"100 K": 0.386, "150 K": 0.53, "200 K": 0.636, "250 K": 0.71, "300 K": 0.761, "400 K": 0.824, "500 K": 0.858, "600 K": 0.878}}, "dielectric_response": {"method": "Perturbation theory in r²SCAN+rVV10 by our DFT code, on a shifted 2×2×2 mesh, with the ions' part from the harmonic modes at Γ. One soft mode can dominate that part in a cell.", "known_error": "These weren't themselves checked against measurements. In 356 oxide cells both constants were a median 2% above those of a method in VASP, whose static constant erred by about 25% against measured oxides. That one was 1.6 to 1.8 times too high for five of nine films with much La or Zr, and only 0.4 to 0.6 of the four highest measured constants, those of Nb₂O₅, SrTa₂O₆, LaLuO₃ and a bismuth borate.", "electronic_dielectric_constant": 5.64, "static_dielectric_constant": 34.4, "mean_born_charges_e": {"Hf": 4.81, "La": 4.22, "Mg": 2.27, "N": -3.33, "O": -2.71, "Zr": 4.78}}, "run_times": ["r²SCAN+rVV10 relaxation, perturbation theory with a field and Allen–Feldman sums in our DFT code (99 atoms): 729 s on 16 vCPUs (AMD EPYC)."]}